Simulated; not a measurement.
{"formula": "MgFe4Ge6", "space_group": "I-42m", "property": "orbital make-up of the electronic states", "method": {"name": "r²SCAN, with Löwdin's projections of the states", "program": "our DFT code", "known_error": "In our tests on 61 crystals, our DFT code and VASP agreed within 0.05 eV on a centre and 1 point on a share nine times in ten, but another choice of orbitals often changes a share by 10 to 60% of itself, and typically moves a centre by 0.1 eV, or by 0.3 for an early metal's d and 0.7 for a metal's p."}, "notes": ["Our DFT code projects the states on free atoms' orbitals, made orthogonal by Löwdin's method, and our own script averages over energy, so counts and shares are approximate.", "A shell's centre is the mean energy of the middle 80% of its filled states, over all its element's atoms, and its marks are the means around their 10% and 90% points. Its count includes its share of the bonds, so a formally empty shell has one too.", "Energies are from the Fermi level, and states are counted down to −12 eV, or −17 for Ge 4s and Ge 4p. A shell may have gaps between its marks, so its centre is a mean and needn't be a level. Weight in a distant band can pull a mark far out, and the centre too.", "Densities of states are of both spins, and are converged to about 5%, except beside narrow peaks and in dips. Those at the Fermi level are averaged over about 0.1 eV, so beside a steep edge they take in its tail.", "The rest of the states lies in shells that aren't named, such as most elements' outer s, or in no orbital, as between the atoms. Most metals' empty p shells aren't projected on, so their neighbours' counts and shares take in part of that weight.", "The remaining notes are on the crystal's structure and ground state.", "r²SCAN puts the magnetic metals Cr, Fe and Co too low in energy beside many of their compounds, so one that has been made can seem unstable, most of all where that element is among its competing phases.", "r²SCAN can give a metal moments that are too large, or that the real one lacks, and can choose the wrong order."], "caution": "The crystal's structure or ground state is in some doubt; see the notes after the results.", "structure": {"cell": {"a": 6.137, "c": 8.912}, "sites": [["Mg", "2a", 0, 0, 0], ["Fe", "8i", 0.1659, 0.1659, 0.4198], ["Ge", "4c", 0, 0.5, 0], ["Ge", "8i", 0.1755, 0.1755, 0.7107]], "relaxed_in": "r²SCAN", "starting_structure": "a guess, made by putting other elements into another crystal's structure, and relaxing or resizing it with learned potentials"}, "values": {"filled_shells": {"Fe 3d": {"electrons_per_atom": 7.0, "centre_eV": -2.24, "lower_mark_eV": -4.5, "upper_mark_eV": -0.7}, "Ge 4s": {"electrons_per_atom": 1.5, "centre_eV": -8.73, "lower_mark_eV": -11.4, "upper_mark_eV": -3.6}, "Ge 4p": {"electrons_per_atom": 2.8, "centre_eV": -3.7, "lower_mark_eV": -8.2, "upper_mark_eV": -1.1}}, "states_at_the_fermi_level_per_eV_per_atom": 0.13, "mean_states_per_eV_per_atom_in_ranges_from_the_fermi_level": {"−1.5 to 0 eV": 0.72, "−0.3 to 0 eV": 0.42, "0 to 0.3 eV": 0.32, "0 to 1.5 eV": 0.44}, "shares_at_the_fermi_level_percent": {"Fe 3d": 70, "Ge 4p": 21, "Ge 4s": 3, "the rest": 6}, "states_at_the_fermi_level_per_eV_per_atom_of_its_element": {"Fe 3d": 0.26, "Ge 4s": 0.006, "Ge 4p": 0.052}}, "ground_state": {"method": "r²SCAN", "program": "our DFT code", "energy_above_hull_meV_per_atom": 138, "magnetic_order": "antiferromagnetic"}, "notes_on_the_results": {"notes": ["Within 1.5 eV of the Fermi level the density of states, per eV and atom and averaged over about 0.1 eV, is highest (1.11) at −1.35 eV. Within 1.5 eV of the Fermi level it is lowest (0.13) at the Fermi level.", "The remaining notes are on the crystal's structure and ground state.", "In its magnetic order, a distortion strains the crystal by up to 0.4% and shifts atoms by up to 0.02 Å, which is averaged out in the structure that is given."]}, "run_times": {"this_property": ["Our DFT code, r²SCAN single point with density of states (22 atoms, 144 k-points, 968-point k-mesh for the density of states, spin-polarised): 4.7 min on 16 vCPUs (Intel Xeon)."]}}